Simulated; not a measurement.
{"formula": "Ga2O3", "space_group": "R-3", "property": "effective masses", "method": {"name": "r²SCAN without spin–orbit coupling or phonons, as the bare bands' conductivity masses, averaged over each edge's carriers at 300 K", "program": "The DFT code and BoltzTraP2 26.3.1", "known_error": "In our tests against HSE06 with spin–orbit coupling, r²SCAN's mean masses were 8% off for the electrons of 12 semiconductors and 13% off for the holes of nine, which were mostly too light."}, "notes": ["A carrier's mass is the harmonic mean over directions.", "The distance to the next band is the least at one k-point, among the states within 0.1 eV of the edge.", "Coordinates of k are in the reciprocal axes of the conventional cell.", "The remaining notes are on the crystal's structure and ground state.", "The gap in r²SCAN is typically 20 to 30% too narrow, by our tests."], "caution": "The crystal's structure or ground state is in some doubt; see the notes after the results.", "structure": {"cell": {"a": 5.024, "c": 13.85}, "sites": [["Ga", "3a", 0, 0, 0], ["Ga", "3b", 0, 0, 0.5], ["Ga", "6c", 0, 0, 0.2005], ["O", "18f", 0.0145, 0.3133, 0.0913]], "relaxed_in": "r²SCAN", "starting_structure": "a calculated one from the Alexandria database"}, "values": {"electron_mass_mₑ": 0.27, "electron_masses_by_direction_mₑ": {"in the ab plane": 0.26, "along c": 0.29}, "electron_density_of_states_mass_mₑ": 0.27, "effective_density_of_conduction_states_at_300_K_per_cm3": 3.5e+18, "conduction_bottom_at": "Γ", "distance_to_the_next_conduction_band_eV": 3.76, "hole_mass_mₑ": 2.7, "hole_masses_by_direction_mₑ": {"in the ab plane": 2.5, "along c": 3.2}, "hole_density_of_states_mass_mₑ": 8.9, "effective_density_of_valence_states_at_300_K_per_cm3": 6.6e+20, "valence_top_at": "near k = (0.19, 0.16, 0.12)", "distance_to_the_next_valence_band_eV": 0.02}, "measured": ["Measured on Ga2O3 (β, C2/m): electron mass 0.28 m_e (isotropic average, n-type, optical Hall effect).", "Measured on Ga2O3 (beta, monoclinic, C2/m): electron mass 0.28 m_e.", "Measured on Ga2O3 (β, C2/m): electron mass 0.28 m_e (single crystal, approximate).", "Measured on Ga2O3 (β, C2/m): electron mass 0.28 m_e.", "Measured on Ga2O3 (β, C2/m): electron mass 0.284 m_e (single crystal, 300 K, isotropic, no detectable anisotropy, n-type, optical Hall effect)."], "ground_state": {"method": "r²SCAN", "program": "dft", "energy_above_hull_meV_per_atom": 88, "magnetic_order": "none"}, "notes_on_the_results": {"notes": ["The remaining notes are on the crystal's structure and ground state.", "The crystal lies 88 meV per atom above another structure of this formula, a measured one (COD 2004987) in space group C2/m."]}, "run_times": {"this_property": ["r²SCAN single point with band energies, 2 runs (10 atoms, 98 k-points): 7 s (bands at 1 k-point) and 9 s (bands at 90 k-points) on 4 vCPUs (AMD EPYC).", "r²SCAN single point with band energies, 4 runs (10 atoms, 98 k-points): from 7 s (bands at 264 k-points) to 10 s (bands at 291 k-points) on 16 vCPUs (AMD EPYC), summing to 33 s.", "BoltzTraP2, band interpolation and Boltzmann transport (10 atoms, 6 bands, 605 irreducible k-points): 17 s on 4 vCPUs (AMD EPYC).", "Together these used 11 vCPU-minutes."]}}